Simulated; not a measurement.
{"formula": "Ba0.5Sr0.5Cu2O2", "space_group": "I4_1/amd", "property": "random alloy", "of": {"alloy": "Ba1-xSrxCu2O2", "x": 0.5}, "method": {"name": "r²SCAN on a special quasirandom cell of 120 atoms, at 0 K and without the entropy of mixing; the gap is HSE06's without spin–orbit coupling, self-consistent on one k-point, plus what a dense mesh adds in the end members, and with degenerate band edges averaged", "program": "The DFT code, and icet 4.0 for the arrangement", "known_error": "In our tests on 80 compounds of Cu or Ag, HSE06 missed the measured gap by 0.35 eV on average, and was usually too narrow."}, "notes": ["The gap with spin–orbit coupling is HSE06's, less the 0.04 eV that the coupling takes from the end members' gaps in r²SCAN, in proportion.", "The distances are means over each shared site's 6 nearest atoms.", "The formation energy is relative to bcc Ba, fcc Sr (ferromagnetic in r²SCAN, unlike the real metal; the moments lower that metal by about 8 meV per Sr atom), fcc Cu and O₂ molecules.", "r²SCAN binds monovalent Cu in oxides too weakly against divalent Cu and the metal, by about 0.1 eV for each Cu atom in our test against measurement. So it makes Cu₂O unstable against CuO and Cu, though the real one is stable."], "caution": "Some of these results are doubtful; see the notes after them.", "structure": {"origin_choice": 2, "cell": {"a": 5.603, "c": 9.888}, "sites": [[{"Ba": 0.5, "Sr": 0.5}, "4a", 0, 0.75, 0.125], ["Cu", "8d", 0, 0, 0.5], ["O", "8e", 0, 0.25, 0.1315]], "relaxed_in": "r²SCAN", "starting_structure": "one between the relaxed BaCu2O2 and SrCu2O2, both begun in the structure of BaCu2O2, which is a measured one from the Crystallography Open Database"}, "values": {"band_gap_eV": 2.84, "band_gap_with_spin_orbit_eV": 2.8, "gap_type": null, "bowing_at_this_x_eV": null, "end_members_gaps_in_this_structure_eV": {"BaCu2O2": 2.58, "SrCu2O2": 3.19}, "mixing_energy_meV_per_atom": 2.4, "interaction_parameter_eV_per_shared_site": 0.049, "formation_energy_eV_per_atom": -1.507, "density_g_per_cm3": 5.81, "volume_Å3_per_atom": 15.52, "volume_above_vegards_law_percent": 0.0, "mean_nearest_neighbour_distances_Å": {"Ba–O": 2.79, "Sr–O": 2.64}}, "ground_state": {"method": "r²SCAN", "program": "dft", "energy_above_hull_meV_per_atom": 17}, "notes_on_the_results": {"notes": ["The valence top has only 1% of its weight at Γ, unlike an end member's, so the gap counts as neither direct nor indirect. It may be narrower in a larger cell.", "The bowing has no value, since a band edge is unlike the end members'. Taken as they stand, the gaps would give 0.20 eV.", "Among measured and predicted phases the hull is of BaCu2O2 (I4_1/amd), SrCuO2 (Cmcm) and Cu, and lies 15 meV per atom below the end members in this structure, from which the mixing energy is taken.", "The structure is the supercell's average, in BaCu2O2's symmetry, and the atoms lie up to 0.24 Å from its sites. A learned potential took the relaxation's first steps, and DFT finished it."]}, "run_times": {"this_property": ["r²SCAN single point, 2 runs (10 atoms): 9 s (75 k-points, spin-polarised) and 14 s (245 k-points) on 4 vCPUs (Intel Xeon).", "r²SCAN relaxation (10 atoms, 75 k-points, 4 steps): 8 s on 4 vCPUs (Intel Xeon Platinum 8375C).", "r²SCAN single point with band energies, 2 runs (10 atoms, 75 k-points): 5 s (bands at 3 k-points) and 8 s (bands at 59 k-points) on 4 vCPUs.", "The learned potential PET-MAD, first guess at the structure, which DFT may not use (10 atoms): 11 s on 4 vCPUs (AMD EPYC).", "r²SCAN single point, 4 runs (10 atoms): from 7 s (75 k-points, spin-polarised) to 15 s (96 k-points) on 4 vCPUs (AMD EPYC), summing to 42 s.", "r²SCAN relaxation (10 atoms, 75 k-points, 4 steps): 6 s on 4 vCPUs (AMD EPYC).", "r²SCAN relaxation (120 atoms, 2×2×2 k-mesh, 4 steps): 2.3 min on 16 vCPUs (AMD EPYC).", "r²SCAN single point with band energies, 4 runs (10 atoms): from 5 s (75 k-points, bands at 3 k-points) to 9 s (75 k-points, bands at 61 k-points) on 4 vCPUs (AMD EPYC), summing to 25 s.", "r²SCAN single point with band energies (120 atoms, 1 k-point, bands at 1 k-point): 28 s on 16 vCPUs (AMD EPYC).", "The learned potential PET-MAD, relaxations of the shaken end members, with the choice of their supercell (120 atoms): 61 s on 4 vCPUs (AMD EPYC).", "HSE06 single point with band energies, 4 runs (10 atoms, bands at 1 k-point): from 12 s (12 k-points) to 15 s (75 k-points) on 16 vCPUs (AMD EPYC), summing to 54 s.", "icet and the learned potential PET-MAD, search for a special quasirandom structure, and its relaxation to start DFT from (120 atoms): 1.9 min on 4 vCPUs (AMD EPYC).", "r²SCAN+SOC single point with band energies, 2 runs (10 atoms, 12 k-points, bands at 1 k-point): 12 s each on 4 vCPUs (AMD EPYC).", "HSE06 single point with unfolded bands (120 atoms, 1 k-point, bands at 1 k-point): 18 min on 32 vCPUs (AMD EPYC).", "Together these used 11 vCPU-hours.", "Its runs, timed or not, include those on its pure end members."]}}